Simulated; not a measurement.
{"film": "amorphous In–Ga oxide (In:Ga = 1:2)", "defect": "one added H", "method": "Plane-wave PAW DFT in VASP 6.6.1, with the potentials In_d, Ga_d_GW, Zn, O and H, at 450 eV, in a periodic amorphous cell of about 72 metal atoms, made self-consistent at the one k-point (¼, ¼, ¼). Each run begins with a rough one in PBEsol, which in a charged cell gives a BRMIX warning, as it starts from neutral atoms. Every run is a single point at a structure that r²SCAN relaxed in our DFT code, in a cell that a learned potential had quenched. A defect's structure is a minimum from a search about one site. It needn't be the lowest there, nor its charge the stable one. The cell has one defect for about 100 O, and a uniform background cancels any charge. Its O are matched to the perfect film's by the least movement, which also names any vacant site, and a distance from the defect is from the nearest of that site and its H. r²SCAN and LAK are meta-GGAs, and HSE06 is a screened hybrid. A shift is a core electron's binding energy, as XPS sees it, less its element's mean in the perfect cell. An initial-state shift has no hole, and is that of the depth of r²SCAN's 1s level, for the metals too. A shift with the hole comes from the cost in total energy of taking an electron from one atom's O 1s, In 3d, Ga 2p or Zn 2p shell and out of the cell, while the valence electrons relax, without spin, and the atoms and the other core electrons are held. That cost less the 1s level's depth is set against its mean over eight O, or two atoms of that metal, drawn at random from the perfect cell, and the difference is added to the initial-state shift. A defect's cell is aligned with the perfect one on the levels of the half of the atoms that lie furthest from the defect. The atoms described are any hydroxyl's O, the nearest metal to any H on metal and, where electrons are trapped, the nearby metal or pair of metals whose spheres gain most s electrons in r²SCAN. Beside an H, those must also match the metals that hold the electrons in our DFT code. If that leaves no O or no metal, the most changed one is added, which is that within 4 Å whose 1s level the defect moves most, up or down. In, Ga and Zn count as bonded to O within 2.65, 2.35 and 2.5 Å, and to H within 2.45, 2.2 and 2.25, and H to O within 1.3.", "film's_making": "The film is modelled by 8 cubic, periodic and stoichiometric cells of 180 atoms, with no surface and no hydrogen of their own. A learned potential cooled each from a melt, at 10 K/ps from 1,900 to 700 K, at no pressure. r²SCAN relaxed the cells to zero pressure, though a cube keeps a shear stress of about 1 GPa, and aged them: it put a vacancy (neutral, and +2) or a proton at each O, or a hydride beside each metal atom, relaxed, undid that and relaxed again, and kept any form that was over 0.04 eV lower with no O–O or metal–metal bond. A wider search can still find lower ones. A sputtered or ALD film isn't made so, and its structure may differ.", "known_errors": "An initial-state shift can have the wrong sign beside a defect: in our first 450 or so defects, r²SCAN's hole added 0.4 to 1.0 eV at a hydroxyl, and took 0.3 to 1.0 eV from a metal with trapped electrons, 0.2 ± 0.1 from a hydride's metal and 0.1 ± 0.2 from an O beside a vacancy. Beside a charged defect that was alone, with no free carriers, the shifts would be roughly 0.2 eV higher for each positive charge and lower for each negative one, which can be 100% of them, and that isn't added. The few drawn atoms leave the zero of the shifts with a hole unsure by about 0.04 eV, or 8% of a shift of 0.5 eV. In five defects' cells, a cutoff of 600 eV or four k-points moved r²SCAN's shifts by at most 0.01 eV, or 2% of their mean size. Between gases, such shifts were within about 5% of those of PySCF with all electrons, though each metal had only two or three gases. No larger cell was tried, and no second code has repeated a film.", "lab_check": "Against hydroxyls' measured O 1s shifts in eight crystalline hydroxides and oxyhydroxides, r²SCAN's were 14% (0.16 eV) off on average, mostly too small, which passes our bar of 25%. LAK's and HSE06's were 12% off. In amorphous InGaZnO₄, ZnGa₂O₄ and ZnAl₂O₄, seven separations of O 1s from a metal's line, less the same in that metal's own oxide, were 92% (0.23 eV) off in r²SCAN, which misses that bar, though the sources themselves scatter by 0.1 to 0.3 eV. The shifts of metal–metal bonds in GaSe and InSe had the right sign and were 33% too small, but are too few for a test. No shift at a vacancy or a hydride was checked.", "series": "XPS shifts: added H atoms in amorphous In–Ga oxide (In:Ga = 1:2)", "cell": {"name": "cell 2, site 164", "atoms_with_no_defect": "In24 Ga48 O108", "side_Å": 13.1, "film's_density_g/cm³": 5.82}, "charge": "+1", "hydrogen_is": "a hydroxyl", "atoms_within_4_Å_of_the_defect_or_described_below,_by_their_numbers_in_this_cell,_xyz_in_Å": "H 180: 0.00 0.00 0.00; O 144: -0.43 0.87 -0.32; O 157: 0.92 -1.28 0.11; Ga 35: 1.07 1.97 -0.47; In 16: -1.37 0.18 -2.14; Ga 62: -0.06 -2.57 -0.72; O 134: -2.29 -0.49 1.33; O 163: 2.54 1.11 0.29; Ga 69: 2.61 -0.79 0.61; O 99: -1.66 -1.93 -1.38; O 164: 0.69 1.16 2.58; O 127: 0.53 -0.50 -2.96; In 1: -0.97 -0.10 2.90; Ga 68: -2.80 1.31 0.81; O 122: 1.31 2.13 -2.28; O 137: -3.23 0.48 -0.94; O 172: 0.43 3.48 0.43; O 165: -1.91 1.80 2.49; In 0: -3.40 -1.49 -0.12; O 168: 2.95 -0.92 2.44; In 18: 2.37 -1.90 -2.58", "about_this_form": ["A wider search in r²SCAN has since found a lower form at this site and charge."], "atoms": [{"line": "O 1s of atom 144", "is": "a hydroxyl's O", "neighbours_(and_how_many_O_each_metal_has)": "Ga at 1.87 Å (4 O), In at 2.17 Å (6 O); H at 1.016 Å", "from_the_defect_Å": 1.02, "in_the_perfect_film": "Ga at 1.82 Å (4 O), Ga at 2.07 Å (6 O), In at 2.12 Å (6 O)", "moved_from_there_Å": 0.41, "initial-state_shift_in_r²SCAN_eV": 0.67, "of_which_the_change_from_the_perfect_film_eV": 1.06, "shift_with_the_hole_eV": {"r²SCAN": 1.17, "LAK": 1.29, "HSE06": 1.17}}, {"line": "Ga 2p of atom 68", "is": "the most changed metal within 4 Å", "neighbours": "O at 1.88, 1.94, 1.94, 1.97 and 1.98 Å; nearest metal In at 3.01 Å", "from_the_defect_Å": 3.2, "in_the_perfect_film": "O at 1.89, 1.98, 2.00, 2.01, 2.06 and 2.07 Å; nearest metal In at 3.05 Å", "moved_from_there_Å": 0.23, "initial-state_shift_in_r²SCAN_eV": -0.14, "of_which_the_change_from_the_perfect_film_eV": 0.27, "shift_with_the_hole_eV": {"r²SCAN": -0.12, "LAK": -0.14, "HSE06": -0.12}}], "other_atoms_within_4_Å": {"columns": "the atom (and its neighbours), its distance from the defect in Å, its initial-state shift in r²SCAN, and the change in that from the perfect film, in eV", "rows": ["O 157 (Ga2, was InGa2) 1.58 -0.16 -0.07", "Ga 35 (4 O) 2.29 0.32 0.18", "In 16 (6 O) 2.55 0.02 0.23", "Ga 62 (4 O) 2.67 -0.21 -0.06", "O 134 (In2Ga, was In2Ga2) 2.69 -0.55 -0.04", "O 163 (Ga3) 2.78 0.61 0.00", "Ga 69 (4 O) 2.80 0.22 -0.04", "O 99 (In3Ga) 2.90 0.38 0.03", "O 164 (In2Ga) 2.92 0.07 0.00", "O 127 (In2Ga2) 3.04 -0.02 0.16", "In 1 (5 O) 3.06 0.02 -0.09", "O 122 (Ga3) 3.38 -0.03 0.03", "O 137 (In3Ga) 3.40 -0.08 0.22", "O 172 (In2Ga2) 3.53 0.61 0.13", "O 165 (In2Ga2) 3.62 -0.04 0.10", "In 0 (5 O) 3.72 -0.04 0.12", "O 168 (InGa2) 3.94 0.40 -0.09", "In 18 (6 O) 3.98 0.10 0.10"]}, "initial-state_shifts_in_r²SCAN_of_the_cell's_107_O_other_than_a_hydroxyl's": {"mean_change_from_the_perfect_film_of_the_11_within_4_Å_eV": 0.04, "greatest_eV": {"here": 0.82, "at_the_same_sites_in_the_perfect_film": 0.82}, "number_over_+0.8_eV": {"here": 2, "at_the_same_sites_in_the_perfect_film": 1}}, "rough_addition_to_the_shifts_beside_the_defect_if_it_were_alone,_with_no_background_or_free_carriers,_as_a_point_charge_in_the_film's_calculated_static_permittivity_eV": 0.2, "mean_seconds_for_one_hole_on_16_vCPUs,_with_the_last_two_starting_from_r²SCAN's_orbitals": {"the start in PBEsol": 282, "r²SCAN": 488, "LAK": 520, "HSE06": 2870}, "run_times": ["r²SCAN ground state, with core levels and field gradients, in VASP, 2 runs (180 to 181 atoms): 595 to 780 s each on 16 vCPUs (AMD EPYC, Intel Xeon).", "single points with a core hole in r²SCAN, then LAK, then HSE06, in VASP, 2 runs (181 atoms): 3,697 to 4,628 s each on 16 vCPUs (AMD EPYC, Intel Xeon).", "LAK ground state, with core levels and field gradients, in VASP (181 atoms): 1,178 s on 16 vCPUs (AMD EPYC).", "HSE06 ground state, with core levels and field gradients, in VASP (181 atoms): 4,503 s on 16 vCPUs (AMD EPYC)."]}